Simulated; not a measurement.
{"formula": "MgZrCoIr", "space_group": "F-43m", "property": "relaxed structure and formation energy", "method": {"name": "r²SCAN", "program": "dft", "known_error": "On magnetic metals in our tests, it missed measured formation enthalpies by 0.08 eV per atom and volumes by 2% on average. Its competing phases and elements may have used any of our builds. Put on one zero, their energies agreed within 0.13 meV per atom in nine of ten, but about one magnetic run in fifty ended in another state."}, "notes": ["A learned potential took the relaxation's first steps, and DFT finished it. No distortion of lower symmetry was looked for, except any that an order of spins or orbitals brings, so the crystal may be unstable against one.", "The values with spin–orbit coupling rest on a further run, with no atom moved and the spins started along c. All the others leave it out.", "The hull is built from a list of measured and predicted phases of these elements, in the same method. Most of those were relaxed by a learned potential and then loosely by DFT, which in a few left the potential's cell as it was.", "In our tests the cohesive energies of 22 transition metals missed by 0.4 eV per atom on average, and a compound carries its elements' errors in proportion.", "The states at the Fermi level are averaged over about 0.1 eV.", "Our list of phases has no other structure of this formula, so none was compared.", "r²SCAN puts the magnetic metals Cr, Fe and Co too low in energy beside many of their compounds, so one that has been made can seem unstable, most of all where that element is among its competing phases. In our tests, the formation energies of CoSb, Co₂P, Zr₂Co, HfCo₂, FeGe, FeSi and Cr₃Si lay about 0.1 to 0.2 eV per atom above measured ones, but those of Pt's alloys with Cr or Fe (CrPt₃, FePt, FePt₃ and Fe₃Pt) lay about as far below.", "r²SCAN can give a metal moments that are too large, or that the real one lacks, and can choose the wrong order."], "caution": "Some of these results are doubtful; see the notes after them.", "structure": {"cell": {"a": 6.319}, "sites": [["Mg", "4a", 0, 0, 0], ["Zr", "4b", 0.5, 0.5, 0.5], ["Co", "4c", 0.25, 0.25, 0.25], ["Ir", "4d", 0.75, 0.75, 0.75]], "relaxed_in": "r²SCAN", "before_relaxation": {"source": "a calculated one from the Alexandria database", "space_group": "F-43m", "cell": {"a": 6.329}, "sites": [["Mg", "4a", 0, 0, 0], ["Zr", "4b", 0.5, 0.5, 0.5], ["Co", "4c", 0.25, 0.25, 0.25], ["Ir", "4d", 0.75, 0.75, 0.75]]}}, "values": {"formation_energy_eV_per_atom": -0.509, "energy_above_hull_meV_per_atom": 21, "cohesive_energy_eV_per_atom": 5.32, "band_gap_eV": 0.0, "states_at_fermi_level_per_eV_per_atom": 0.39, "unenhanced_sommerfeld_coefficient_mJ_per_K2_per_mol_of_atoms": 0.93, "density_g_per_cm3": 9.65, "volume_Å3_per_atom": 15.77, "magnetic_order": "antiferromagnetic", "kind_of_order_is_decided_in_this_method": true, "net_moment_μB_per_formula_unit": 0.0, "formation_energy_with_spin_orbit_eV_per_atom": -0.5, "band_gap_with_spin_orbit_eV": 0.0, "states_at_fermi_level_with_spin_orbit_per_eV_per_atom": 0.4, "dimensions_of_bonding": 3, "is_polar": false, "nearest_neighbours_Å": {"Mg–Co": 2.74, "Mg–Ir": 2.74, "Zr–Co": 2.74}, "neighbours": {"Mg": "4 Co at 2.74 Å, 4 Ir at 2.74 Å and 6 Zr at 3.16 Å", "Zr": "4 Co at 2.74 Å, 4 Ir at 2.74 Å and 6 Mg at 3.16 Å", "Co": "4 Zr at 2.74 Å, 4 Mg at 2.74 Å and 6 Ir at 3.16 Å", "Ir": "4 Mg at 2.74 Å, 4 Zr at 2.74 Å and 6 Co at 3.16 Å"}, "lowest_mixture_of_other_formulas": [{"formula": "MgZrIr", "space_group": "Pnma", "share_of_atoms": 0.39, "formation_energy_eV_per_atom": -0.685, "structure_is_by_analogy": true}, {"formula": "Zr6Co23", "space_group": "Fm-3m", "share_of_atoms": 0.315, "formation_energy_eV_per_atom": -0.195, "structure_is_from": "the Materials Project"}, {"formula": "MgZrIr2", "space_group": "Fm-3m", "share_of_atoms": 0.219, "formation_energy_eV_per_atom": -0.839, "structure_is_from": "the Materials Project"}, {"formula": "Mg44Ir7", "space_group": "F-43m", "share_of_atoms": 0.076, "formation_energy_eV_per_atom": -0.228, "structure_is_from": "the Materials Project"}], "energy_above_that_mixture_meV_per_atom": 21}, "notes_on_the_results": {"notes": ["The formation energy is relative to hcp Mg, ω-Zr (lower in r²SCAN than its usual form), ferromagnetic fcc Co (lower in r²SCAN than its usual form) and fcc Ir.", "In its magnetic order, a distortion strains the crystal by up to 0.6%, which is averaged out in the structure that is given."]}, "run_times": {"relaxation_and_ground_state": ["The learned potential PET-OMat, first guess at the structure, which DFT may not use (4 atoms): 10 s on 4 vCPUs (AMD EPYC).", "r²SCAN single point, 8 runs: from 7 s (4 atoms, 5×5×5 k-mesh, spin-polarised) to 43 s (8 atoms, 720 k-points, spin-polarised) on 4 vCPUs (AMD EPYC), summing to 2.6 min.", "r²SCAN relaxation (4 atoms, 9×9×9 k-mesh, spin-polarised, 5 steps): 15 s on 4 vCPUs (AMD EPYC).", "r²SCAN relaxation, 3 runs (spin-polarised, 4 steps): from 13 s (8 atoms, 294 k-points) to 23 s (8 atoms, 720 k-points) on 16 vCPUs (AMD EPYC), summing to 52 s.", "r²SCAN single point with band energies (8 atoms, 720 k-points, bands at 186 k-points, spin-polarised): 19 s on 16 vCPUs (AMD EPYC).", "r²SCAN single point with density of states (8 atoms, 245 k-points, 1,960-point k-mesh for the density of states, spin-polarised): 14 s on 16 vCPUs (AMD EPYC).", "r²SCAN+SOC single point with density of states (8 atoms, 245 k-points, 1,960-point k-mesh for the density of states): 37 s on 16 vCPUs (AMD EPYC).", "Together these used 45 vCPU-minutes."]}}